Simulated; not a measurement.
{"formula": "Ce3BeCrS7", "space_group": "P6_3", "property": "infrared spectrum", "method": {"name": "r²SCAN+U (U = 1 eV on Ce and 1 eV on Cr), from the harmonic vibrations at Γ and the Born charges, with those charges from Berry phases, and with the electronic permittivity in PBEsol+U (U = 4 eV on Ce and 2.8 eV on Cr)", "program": "dft", "known_error": "In our tests of r²SCAN on 200 measured infrared and Raman lines of 41 crystals, half of the frequencies were within 1.6% and nine in ten within 7%, soft ones worst, but no intensity was compared with a measurement; none of those tests was on a magnet or was in r²SCAN+U."}, "notes": ["By symmetry, the optical modes are 12E2, seen in Raman spectra alone; 11A + 11E1, seen in both Raman and infrared spectra; and 12B, seen in neither.", "Only a few kinds of bond are examined in naming a mode's motion, so it may also stretch others.", "The magnetic order has less symmetry than the atoms, and the modes are averaged over its domains, so any splitting that it causes is left out.", "The lines are at their harmonic, transverse frequencies. Stability away from Γ wasn't calculated. Intensities are areas, averaged over directions and for a mole of the formula as it's written. A relative one has the largest as 100, and is null where symmetry forbids the line. Brackets give the direction of the field that is absorbed. Only the main shares of the kinetic energy are given.", "The remaining notes are on the crystal's structure and ground state.", "r²SCAN leaves the 4f electron of trivalent Ce at the Fermi level, which can make an insulator a metal. A partly filled 4f shell has several states in r²SCAN, and a calculation can end in one that is up to 0.1 eV per atom above the lowest.", "Beside the open 4f shell of trivalent Ce, Eu or Yb, the gap in r²SCAN usually opens at the 4f levels, and was 4 to 8 times too narrow in our tests on five oxides.", "r²SCAN can choose the wrong magnetic order, or give one to a crystal that really has none."], "caution": "Some of these results are doubtful; see the notes after them.", "values": {"infrared_active_lines": 22, "strongest_line_cm-1": 163, "its_intensity_km_per_mol": 1221, "total_intensity_km_per_mol": 6344, "highest_polar_longitudinal_frequency_cm-1": 534, "lines": [{"frequency_cm-1": 57, "symmetry": "A (∥ c)", "relative_intensity": 0, "raman_active": true, "kinetic_energy": "Ce 81%, S 17%"}, {"frequency_cm-1": 71, "symmetry": "E1 (⊥ c)", "relative_intensity": 0, "raman_active": true, "kinetic_energy": "Ce 89%"}, {"frequency_cm-1": 71, "symmetry": "E2", "relative_intensity": null, "raman_active": true, "kinetic_energy": "Ce 90%"}, {"frequency_cm-1": 75, "symmetry": "B", "relative_intensity": null, "raman_active": false, "kinetic_energy": "Ce 89%"}, {"frequency_cm-1": 80, "symmetry": "A (∥ c)", "relative_intensity": 11, "raman_active": true, "kinetic_energy": "S 46%, Cr 29%, Ce 24%"}, {"frequency_cm-1": 82, "symmetry": "E2", "relative_intensity": null, "raman_active": true, "kinetic_energy": "Ce 87%"}, {"frequency_cm-1": 89, "symmetry": "B", "relative_intensity": null, "raman_active": false, "kinetic_energy": "Ce 83%"}, {"frequency_cm-1": 99, "symmetry": "E1 (⊥ c)", "relative_intensity": 6, "raman_active": true, "kinetic_energy": "Ce 81%"}, {"frequency_cm-1": 117, "symmetry": "E2", "relative_intensity": null, "raman_active": true, "kinetic_energy": "Ce 86%"}, {"frequency_cm-1": 127, "symmetry": "E1 (⊥ c)", "relative_intensity": 25, "raman_active": true, "kinetic_energy": "S 44%, Ce 29%, Cr 27%"}, {"frequency_cm-1": 142, "symmetry": "B", "relative_intensity": null, "raman_active": false, "kinetic_energy": "Ce 95%"}, {"frequency_cm-1": 162, "symmetry": "A (∥ c)", "relative_intensity": 10, "raman_active": true, "kinetic_energy": "Ce 72%, S 28%"}, {"frequency_cm-1": 163, "symmetry": "E1 (⊥ c)", "relative_intensity": 100, "raman_active": true, "kinetic_energy": "S 68%, Ce 24%", "motion": "shifts BeS₄ groups"}, {"frequency_cm-1": 168, "symmetry": "A (∥ c)", "relative_intensity": 12, "raman_active": true, "kinetic_energy": "S 67%, Ce 30%"}, {"frequency_cm-1": 173, "symmetry": "E2", "relative_intensity": null, "raman_active": true, "kinetic_energy": "S 78%"}, {"frequency_cm-1": 183, "symmetry": "B", "relative_intensity": null, "raman_active": false, "kinetic_energy": "S 94%", "motion": "turns BeS₄ groups"}, {"frequency_cm-1": 186, "symmetry": "A (∥ c)", "relative_intensity": 17, "raman_active": true, "kinetic_energy": "S 78%, Ce 19%"}, {"frequency_cm-1": 188, "symmetry": "E2", "relative_intensity": null, "raman_active": true, "kinetic_energy": "S 55%, Cr 42%"}, {"frequency_cm-1": 200, "symmetry": "E2", "relative_intensity": null, "raman_active": true, "kinetic_energy": "S 82%", "motion": "turns BeS₄ groups"}, {"frequency_cm-1": 206, "symmetry": "E1 (⊥ c)", "relative_intensity": 3, "raman_active": true, "kinetic_energy": "S 93%", "motion": "turns BeS₄ groups"}, {"frequency_cm-1": 207, "symmetry": "B", "relative_intensity": null, "raman_active": false, "kinetic_energy": "S 67%, Cr 27%"}, {"frequency_cm-1": 211, "symmetry": "A (∥ c)", "relative_intensity": 16, "raman_active": true, "kinetic_energy": "S 87%", "motion": "turns BeS₄ groups"}, {"frequency_cm-1": 217, "symmetry": "B", "relative_intensity": null, "raman_active": false, "kinetic_energy": "S 84%"}, {"frequency_cm-1": 219, "symmetry": "E1 (⊥ c)", "relative_intensity": 7, "raman_active": true, "kinetic_energy": "S 98%"}, {"frequency_cm-1": 222, "symmetry": "B", "relative_intensity": null, "raman_active": false, "kinetic_energy": "S 79%"}, {"frequency_cm-1": 224, "symmetry": "E2", "relative_intensity": null, "raman_active": true, "kinetic_energy": "S 92%"}, {"frequency_cm-1": 233, "symmetry": "E2", "relative_intensity": null, "raman_active": true, "kinetic_energy": "S 92%"}, {"frequency_cm-1": 234, "symmetry": "E1 (⊥ c)", "relative_intensity": 5, "raman_active": true, "kinetic_energy": "S 98%", "motion": "bends BeS₄ groups"}, {"frequency_cm-1": 245, "symmetry": "E1 (⊥ c)", "relative_intensity": 22, "raman_active": true, "kinetic_energy": "S 95%"}, {"frequency_cm-1": 255, "symmetry": "E2", "relative_intensity": null, "raman_active": true, "kinetic_energy": "S 65%, Cr 33%", "motion": "stretches Cr–S"}, {"frequency_cm-1": 257, "symmetry": "A (∥ c)", "relative_intensity": 59, "raman_active": true, "kinetic_energy": "Cr 56%, S 43%", "motion": "stretches Cr–S"}, {"frequency_cm-1": 267, "symmetry": "E2", "relative_intensity": null, "raman_active": true, "kinetic_energy": "S 90%"}, {"frequency_cm-1": 279, "symmetry": "E2", "relative_intensity": null, "raman_active": true, "kinetic_energy": "S 97%"}, {"frequency_cm-1": 284, "symmetry": "E1 (⊥ c)", "relative_intensity": 65, "raman_active": true, "kinetic_energy": "S 81%"}, {"frequency_cm-1": 285, "symmetry": "B", "relative_intensity": null, "raman_active": false, "kinetic_energy": "S 99%"}, {"frequency_cm-1": 294, "symmetry": "A (∥ c)", "relative_intensity": 4, "raman_active": true, "kinetic_energy": "S 95%", "motion": "bends BeS₄ groups"}, {"frequency_cm-1": 308, "symmetry": "B", "relative_intensity": null, "raman_active": false, "kinetic_energy": "S 78%, Cr 19%", "motion": "stretches Cr–S"}, {"frequency_cm-1": 310, "symmetry": "A (∥ c)", "relative_intensity": 3, "raman_active": true, "kinetic_energy": "S 98%", "motion": "stretches Cr–S"}, {"frequency_cm-1": 315, "symmetry": "B", "relative_intensity": null, "raman_active": false, "kinetic_energy": "S 77%, Cr 21%", "motion": "stretches Cr–S"}, {"frequency_cm-1": 320, "symmetry": "A (∥ c)", "relative_intensity": 7, "raman_active": true, "kinetic_energy": "S 98%", "motion": "stretches Be–S symmetrically"}, {"frequency_cm-1": 329, "symmetry": "B", "relative_intensity": null, "raman_active": false, "kinetic_energy": "S 82%, Cr 16%", "motion": "stretches Be–S symmetrically"}, {"frequency_cm-1": 339, "symmetry": "E1 (⊥ c)", "relative_intensity": 7, "raman_active": true, "kinetic_energy": "S 57%, Cr 40%", "motion": "stretches Cr–S"}, {"frequency_cm-1": 472, "symmetry": "E1 (⊥ c)", "relative_intensity": 84, "raman_active": true, "kinetic_energy": "Be 87%", "motion": "stretches Be–S antisymmetrically"}, {"frequency_cm-1": 490, "symmetry": "E2", "relative_intensity": null, "raman_active": true, "kinetic_energy": "Be 84%", "motion": "stretches Be–S antisymmetrically"}, {"frequency_cm-1": 516, "symmetry": "A (∥ c)", "relative_intensity": 56, "raman_active": true, "kinetic_energy": "Be 90%", "motion": "stretches Be–S antisymmetrically"}, {"frequency_cm-1": 524, "symmetry": "B", "relative_intensity": null, "raman_active": false, "kinetic_energy": "Be 90%", "motion": "stretches Be–S antisymmetrically"}]}, "structure": {"cell": {"a": 10.032, "c": 5.989}, "sites": [["Ce", "6c", 0.1442, 0.3905, 0], ["Be", "2b", "1/3", "2/3", 0.4126], ["Cr", "2a", 0, 0, 0.309], ["S", "2b", "1/3", "2/3", 0.7639], ["S", "6c", 0.0829, 0.2185, 0.5622], ["S", "6c", 0.1093, 0.5889, 0.2836]], "relaxed_in": "r²SCAN", "starting_structure": "a calculated one from the Materials Project"}, "ground_state": {"method": "r²SCAN", "program": "dft", "energy_above_hull_meV_per_atom": 23, "magnetic_order": "ferrimagnetic", "kind_of_order_is_decided_in_this_method": false}, "notes_on_the_results": {"notes": ["In r²SCAN the gap is under 0.3 eV, so the crystal was relaxed again in r²SCAN+U, with a U of 1 eV on Ce and 1 eV on Cr. These results are for that crystal, and the structure that is given is the one from which it began. The new cell is 0.9% larger, and its gap on the k-mesh is 0.94 eV. HSE06 gave no electronic permittivity. The electrons did not reach self-consistency. So PBEsol stood in for HSE06, with a U of 4 eV on Ce and 2.8 eV on Cr. In our tests PBEsol+U's value was 8 to 34% above HSE06's in seven magnets, and 81% in one with a narrow gap, so it doesn't compare well with another crystal's in HSE06.", "The second strongest line, at 472 cm⁻¹, is 84% as strong as the strongest, so a small error could make them change places.", "The Born charges, as means over directions and each element's atoms, are 4.26 for Ce, 1.74 for Be, 2.21 for Cr and −2.39 for S. A line's dipole needn't follow from the mean Born charges, since their principal values run from 3.25 to 5.34 for Ce, from 1.44 to 3.75 for Cr and from −3.31 to −1.84 for S.", "The remaining notes are on the crystal's structure and ground state.", "The magnetic order is undecided, since the lowest states are too close to rank with confidence.", "In its magnetic order, a distortion shifts atoms by up to 0.01 Å, which is averaged out in the structure that is given."]}, "run_times": {"this_property": ["r²SCAN+U single point, 4 runs (24 atoms, spin-polarised): from 1.7 min (9 k-points, light settings) to 27 min (24 k-points) on 4 vCPUs (Intel Xeon), summing to 36 min.", "r²SCAN+U single point (24 atoms, 72 k-points, spin-polarised): 2.7 min on 16 vCPUs (Intel Xeon).", "r²SCAN+U search for the lowest filling of the orbitals, 2 runs (24 atoms, 9 k-points, spin-polarised, light settings): 3.2 to 16 min each on 4 vCPUs (Intel Xeon).", "r²SCAN+U relaxation (24 atoms, 36 k-points, spin-polarised, 6 steps): 5.7 min on 16 vCPUs (AMD EPYC).", "r²SCAN+U single point with band energies, 3 runs (24 atoms, 72 k-points, spin-polarised): from 2.2 min (bands at 19 k-points) to 5.0 min (bands at 69 k-points) on 16 vCPUs (Intel Xeon), summing to 11 min.", "r²SCAN+U finite-difference Γ-point phonons with their ground state (24 atoms, 45 k-points, spin-polarised): 92 min on 16 vCPUs (AMD EPYC).", "r²SCAN+U single point with Berry-phase polarisation, 49 runs (24 atoms, 96 k-points, spin-polarised): 2.3 to 20 min each on 16 vCPUs, summing to 10 h.", "HSE06 single point, with its SCF unconverged, 2 runs (24 atoms, 18 k-points, spin-polarised): 2.8 to 6.1 min each on 16 vCPUs (Intel Xeon).", "PBEsol+U single point, with its SCF unconverged (24 atoms, 24 k-points, spin-polarised): 10 min on 16 vCPUs (Intel Xeon).", "PBEsol+U single point, 2 runs (24 atoms, spin-polarised): 34 s (72 k-points) and 11 min (24 k-points) on 16 vCPUs.", "PBEsol+U single point, 3 runs (24 atoms, spin-polarised): from 53 s (9 k-points, light settings) to 3.0 min (24 k-points) on 4 vCPUs (Intel Xeon), summing to 5.1 min.", "PBEsol+U search for the lowest filling of the orbitals, 2 runs (24 atoms, 9 k-points, spin-polarised, light settings): 45 s to 14 min each on 4 vCPUs (Intel Xeon).", "PBEsol+U single point with band energies, 2 runs (24 atoms, 72 k-points, spin-polarised): 1.9 min (bands at 13 k-points) and 3.3 min (bands at 32 k-points) on 16 vCPUs (Intel Xeon).", "PBEsol+U DFPT permittivity and Born charges with their ground state (24 atoms, 45 k-points, 288-point k-mesh for the field's response in a reduced basis, spin-polarised): 16 min on 32 vCPUs (Intel Xeon).", "Together these used 218 vCPU-hours."]}}